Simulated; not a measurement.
{"formula": "Ba3(BO3)As", "space_group": "P6_3/mmc", "property": "dielectric response", "method": {"name": "r²SCAN perturbation theory, at 0 K", "program": "dft", "known_error": "In our tests against measurements, in r²SCAN, electronic permittivities of main-group and closed-shell compounds were typically 4% too high (65 crystals), and static ones under 20 were 4% off (85, mostly measured at room temperature)."}, "notes": ["The indices and the reflectance, at normal incidence, hold well below the gap and above the vibrations, and the polarisability is by Clausius and Mossotti's relation. A single permittivity is a mean over directions, and the single index and the reflectance follow from the mean electronic permittivity. The principal indices are listed lowest first, and the birefringence is their spread.", "Tensors have x along a and y in the plane of a and b, and a Born tensor is that of the atom at its site's listed position, with a row for each direction of the field. An element's sites are numbered in the structure's order.", "The listed frequencies are harmonic, at Γ and transverse, with each degenerate set given once. Stability away from Γ wasn't calculated.", "The remaining notes are on the crystal's structure and ground state.", "The gap in r²SCAN is typically 20 to 30% too narrow, by our tests."], "caution": "Some of these results are doubtful; see the notes after them.", "values": {"static_permittivity": 14.2, "electronic_permittivity": 4.82, "ionic_permittivity": 9.33, "refractive_index": 2.2, "principal_refractive_indices": [2.189, 2.2, 2.2], "birefringence": 0.012, "reflectance_below_the_gap": 0.14, "electronic_polarisability_Å3_per_formula_unit": 24.7, "static_permittivity_tensor": [[13.7, 0, 0], [0, 13.7, 0], [0, 0, 15.2]], "electronic_permittivity_tensor": [[4.84, 0, 0], [0, 4.84, 0], [0, 0, 4.79]], "born_charges_e": [{"site": "Ba1", "mean": 2.63, "tensor": [[2.55, 0, 0], [0, 2.55, 0], [0, 0, 2.78]]}, {"site": "Ba2", "mean": 2.49, "tensor": [[2.45, 0, 0], [0, 2.45, 0], [0, 0, 2.55]]}, {"site": "B", "mean": 2.37, "tensor": [[3.33, 0, 0], [0, 3.33, 0], [0, 0, 0.45]]}, {"site": "As", "mean": -2.93, "tensor": [[-2.96, 0, 0], [0, -2.96, 0], [0, 0, -2.87]]}, {"site": "O", "mean": -2.35, "tensor": [[-2.24, 0, 0], [0, -2.98, 0], [0, 0, -1.82]]}], "infrared_active_frequencies_cm-1": [86, 95, 106, 110, 192, 197, 573, 732, 1197], "permittivity_that_each_adds": [0.1, 1.27, 2.22, 2.54, 0.79, 2.12, 0.03, 0.04, 0.23], "other_optical_frequencies_cm-1": [47, 57, 60, 81, 93, 97, 101, 107, 128, 155, 179, 179, 197, 211, 211, 257, 573, 742, 904, 904, 1197], "highest_polar_longitudinal_frequency_cm-1": 1240}, "structure": {"cell": {"a": 5.535, "c": 13.911}, "sites": [["Ba", "2b", 0, 0, 0.25], ["Ba", "4f", "1/3", "2/3", 0.6021], ["B", "2c", "1/3", "2/3", 0.25], ["As", "2a", 0, 0, 0], ["O", "6h", 0.4781, 0.9562, 0.25]], "relaxed_in": "r²SCAN", "starting_structure": "a measured one from the Crystallography Open Database"}, "ground_state": {"method": "r²SCAN", "program": "dft", "energy_above_hull_meV_per_atom": 0, "magnetic_order": "none"}, "notes_on_the_results": {"notes": ["The k-mesh may be coarse for the vibrations. It wasn't refined further, since a small error in their forces would change the static permittivity by under 4%.", "Of the 9.33 that the ions add to the mean permittivity, 2.54 comes from the vibration at 110 cm⁻¹ (kinetic energy 77% As and 20% Ba), 2.22 from that at 106 cm⁻¹ (76% Ba and 20% As) and 2.12 from that at 197 cm⁻¹ (68% O, 19% Ba and 13% B). The lowest vibration that adds 0.1 or more is at 95 cm⁻¹ (66% As and 29% Ba), and adds 1.27. The polar vibrations' mean frequency, weighted by what each adds and taken over inverse squares, is 121 cm⁻¹.", "The lowest optical vibration's kinetic energy is 86% Ba and 11% O, and the highest one's 76% B and 24% O.", "The structure's symmetry forbids piezoelectricity."]}, "run_times": {"this_property": ["r²SCAN DFPT Γ-point phonons, permittivity and Born charges with their ground state (16 atoms, 50 k-points, 256-point k-mesh for the field's response in a reduced basis): 9.7 min on 16 vCPUs (AMD EPYC)."]}}